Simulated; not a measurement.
{"formula": "SrCO3", "space_group": "P2_1/m", "property": "dielectric response", "method": {"name": "r²SCAN perturbation theory, at 0 K", "program": "dft", "known_error": "In our tests against measurements, in r²SCAN, electronic permittivities of main-group and closed-shell compounds were typically 4% too high (65 crystals), and static ones under 20 were 4% off (85, mostly measured at room temperature)."}, "notes": ["The indices and the reflectance, at normal incidence, hold well below the gap and above the vibrations, and the polarisability is by Clausius and Mossotti's relation. A single permittivity is a mean over directions, and the single index and the reflectance follow from the mean electronic permittivity. The principal indices are listed lowest first, and the birefringence is their spread.", "Tensors have x along a and y in the plane of a and b, and a Born tensor is that of the atom at its site's listed position, with a row for each direction of the field. An element's sites are numbered in the structure's order.", "The listed frequencies are harmonic, at Γ and transverse, with each degenerate set given once. Stability away from Γ wasn't calculated.", "The remaining notes are on the crystal's structure and ground state.", "The gap in r²SCAN is typically 20 to 30% too narrow, by our tests."], "structure": {"cell": {"a": 4.299, "b": 5.08, "c": 6.417, "beta": 108.21}, "sites": [["Sr", "2e", 0.1082, 0.25, 0.2723], ["C", "2e", 0.5013, 0.25, 0.746], ["O", "2e", 0.8028, 0.25, 0.8682], ["O", "4f", 0.3553, 0.0307, 0.6785]], "relaxed_in": "r²SCAN", "starting_structure": "a calculated one from the Alexandria database"}, "values": {"static_permittivity": 7.29, "electronic_permittivity": 2.62, "ionic_permittivity": 4.67, "refractive_index": 1.62, "principal_refractive_indices": [1.5, 1.675, 1.677], "birefringence": 0.177, "reflectance_below_the_gap": 0.056, "electronic_polarisability_Å3_per_formula_unit": 5.58, "static_permittivity_tensor": [[6.48, 0, 0.52], [0, 8.79, 0], [0.52, 0, 6.6]], "electronic_permittivity_tensor": [[2.59, 0, 0.28], [0, 2.81, 0], [0.28, 0, 2.48]], "born_charges_e": [{"site": "Sr", "mean": 2.51, "tensor": [[2.52, 0, 0.15], [0, 2.55, 0], [0.12, 0, 2.46]]}, {"site": "C", "mean": 2.16, "tensor": [[2.01, 0, 1.36], [0, 3.15, 0], [1.44, 0, 1.32]]}, {"site": "O1", "mean": -1.55, "tensor": [[-1.73, 0, -0.84], [0, -1.3, 0], [-0.87, 0, -1.62]]}, {"site": "O2", "mean": -1.56, "tensor": [[-1.4, -0.46, -0.33], [-0.47, -2.21, -0.3], [-0.34, -0.29, -1.08]]}], "infrared_active_frequencies_cm-1": [96, 175, 180, 186, 195, 264, 694, 707, 863, 1095, 1416, 1430], "permittivity_that_each_adds": [0.39, 1.26, 0.67, 0.76, 0.98, 0.25, 0.0, 0.01, 0.02, 0.0, 0.18, 0.17], "other_optical_frequencies_cm-1": [84, 89, 139, 150, 166, 173, 214, 259, 263, 697, 700, 867, 1096, 1449, 1470], "highest_polar_longitudinal_frequency_cm-1": 1557}, "measured": ["Measured on SrCO3 (Pnma): highest zone-centre phonon 1546 cm⁻¹ (298 K, Raman spectroscopy).", "Measured on SrCO3 (Pnma): refractive index 1.61 (at 589 nm).", "Measured on SrCO3 (aragonite type, Pnma): refractive index 1.62 (average over the principal directions).", "Measured on SrCO3 (strontianite, Pnma): size of the birefringence 0.148 (at 589 nm).", "Measured on SrCO3 (strontianite, Pnma): size of the birefringence 0.15 (single crystal, at 589 nm).", "Measured on SrCO3 (Pnma): static permittivity 8.85 (powder, 298 K, dielectric measurement at 200 kHz).", "Measured on SrCO3 (Pnma): static permittivity 8.85.", "Measured on SrCO3 (phase not stated): static permittivity 8.85 (291 K, at 0.2 MHz)."], "ground_state": {"method": "r²SCAN", "program": "dft", "energy_above_hull_meV_per_atom": 18, "magnetic_order": "none"}, "notes_on_the_results": {"notes": ["Of the 4.67 that the ions add to the mean permittivity, 1.26 comes from the vibration at 175 cm⁻¹ (kinetic energy 48% O, 41% Sr and 12% C), 0.98 from that at 195 cm⁻¹ (61% O and 31% Sr) and 0.76 from that at 186 cm⁻¹ (75% O and 20% Sr). The lowest vibration that adds 0.1 or more is at 96 cm⁻¹ (96% O), and adds 0.39. The polar vibrations' mean frequency, weighted by what each adds and taken over inverse squares, is 173 cm⁻¹.", "The lowest optical vibration's kinetic energy is 55% Sr and 36% O, and the highest one's 74% C and 26% O.", "The structure's symmetry forbids piezoelectricity.", "The remaining notes are on the crystal's structure and ground state.", "The crystal lies 18 meV per atom above another structure of this formula, a measured one (COD 9008198) in space group Pnma."]}, "run_times": {"this_property": ["r²SCAN DFPT Γ-point phonons, permittivity and Born charges with their ground state (10 atoms, 72 k-points, further k-points of its own for the field's response): 10 s on 16 vCPUs (Intel Xeon)."]}}